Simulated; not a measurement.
{"formula": "CsCuHgS2", "space_group": "P2/c", "property": "effective masses", "method": {"name": "r²SCAN+rVV10 without spin–orbit coupling or phonons, as the bare bands' conductivity masses, averaged over each edge's carriers at 300 K", "program": "The DFT code and BoltzTraP2 26.3.1", "known_error": "In our tests against HSE06 with spin–orbit coupling, r²SCAN's mean masses were 8% off for the electrons of 12 semiconductors and 13% off for the holes of nine, which were mostly too light."}, "notes": ["A carrier's mass is the harmonic mean over directions.", "The distance to the next band is the least at one k-point, among the states within 0.1 eV of the edge.", "Coordinates of k are in the reciprocal axes of the conventional cell.", "The remaining notes are on the crystal's structure and ground state.", "r²SCAN+rVV10 puts Cu's and Ag's filled d levels too high, so such a compound's gap is typically 0.6 to 1.1 eV too narrow, and can close."], "structure": {"cell": {"a": 7.815, "b": 5.762, "c": 6.54, "beta": 115.83}, "sites": [["Cs", "2e", 0, 0.2553, 0.25], ["Cu", "2b", 0.5, 0.5, 0], ["Hg", "2f", 0.5, 0.939, 0.25], ["S", "4g", 0.2868, 0.2367, 0.9133]], "relaxed_in": "r²SCAN+rVV10", "starting_structure": "a calculated one from the Alexandria database"}, "values": {"electron_mass_mₑ": 0.67, "electron_masses_by_direction_mₑ": {"at 3° from [10−1]": 0.4, "along b": 0.85, "at 8° from [101]": 1.2}, "electron_density_of_states_mass_mₑ": 0.96, "effective_density_of_conduction_states_at_300_K_per_cm3": 2.4e+19, "conduction_bottom_at": "near k = (0, 0.07, 0)", "distance_to_the_next_conduction_band_eV": 0.02, "hole_mass_mₑ": 1.4, "hole_masses_by_direction_mₑ": {"along b": 1.1, "along [101]": 1.2, "at 13° from [10−1]": 2.3}, "hole_density_of_states_mass_mₑ": 1.8, "effective_density_of_valence_states_at_300_K_per_cm3": 6.3e+19, "valence_top_at": "zone-boundary point k = (0, 0.5, 0)", "distance_to_the_next_valence_band_eV": 0.08}, "ground_state": {"method": "r²SCAN+rVV10", "program": "dft", "energy_above_hull_meV_per_atom": 47, "magnetic_order": "none"}, "run_times": {"this_property": ["r²SCAN+rVV10 single point with band energies, 6 runs (10 atoms, 36 k-points): from 4 s (bands at 53 k-points) to 31 s (bands at 320 k-points) on 16 vCPUs, summing to 97 s.", "r²SCAN+rVV10 single point with band energies (10 atoms, 36 k-points, bands at 1 k-point): 12 s on 4 vCPUs (Intel Xeon).", "BoltzTraP2, band interpolation and Boltzmann transport (10 atoms, 5 bands, 641 irreducible k-points): 37 s on 4 vCPUs (AMD EPYC).", "Together these used 29 vCPU-minutes."]}}